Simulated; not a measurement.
{"formula": "USbS", "space_group": "P4/nmm", "property": "electric field gradients and quadrupole couplings", "method": {"name": "r²SCAN", "program": "dft", "known_error": "In our tests on 74 crystals, none a known magnet or with a U, 83 quadrupole couplings lay typically 10% from the measured ones, but small ones can be far off, and in four salts with nearly degenerate d orbitals Fe's Mössbauer splittings were mostly 1.6 to 3 times too large."}, "notes": ["The gradients are for atoms at rest. Vzz is the tensor's principal value of largest size. A coupling is the size of eQVzz/h, for the isotope's tabulated quadrupole moment Q (Stone, IAEA, INDC(NDS)-0833, 2021).", "Spin–orbit coupling is left out, which can move the gradients at and beside U and Sb. In our tests it moved some heavy elements' by next to nothing, and Bi's in Bi₂Se₃ by over half.", "The gradients are those of the magnetic state, whose order, uneven filling of the orbitals or slight distortion can give a site a gradient or an asymmetry that the structure's symmetry forbids. Where it makes a site's atoms differ, the largest is given. An NQR line leaves out the hyperfine field of that order, which would split it.", "The remaining notes are on the crystal's structure and ground state.", "A partly filled 5f shell has several states in r²SCAN, and a calculation can end in one that is up to 0.1 eV per atom above the lowest, with another gap and another ranking of the magnetic orders. In our tests, r²SCAN's volumes for metals with moments on uranium ran from 4% too small to 7% too large.", "DFT can miss strong correlation in the 5f bands of uranium, so the real states at the Fermi level may be quite different.", "r²SCAN can give a metal moments that are too large, or that the real one lacks, and can choose the wrong order."], "caution": "Some of these results are doubtful; see the notes after them.", "values": {"sites": {"U": {"Vzz_1e21_V_per_m2": null}, "Sb": {"Vzz_1e21_V_per_m2": -36.9, "asymmetry": 0.0, "Vzz_axis": "along c", "isotope": "121Sb", "quadrupole_coupling_size_MHz": 484, "highest_NQR_line_MHz": 145}, "S": {"Vzz_1e21_V_per_m2": -3.01, "asymmetry": 0.0, "isotope": "33S", "quadrupole_coupling_size_MHz": 5.05, "highest_NQR_line_MHz": 2.52}}}, "structure": {"origin_choice": 2, "cell": {"a": 4.13, "c": 8.695}, "sites": [["U", "2c", 0.25, 0.25, 0.3016], ["Sb", "2a", 0.75, 0.25, 0], ["S", "2c", 0.25, 0.25, 0.6278]], "relaxed_in": "r²SCAN", "starting_structure": "a calculated one from the Materials Project"}, "ground_state": {"method": "r²SCAN", "program": "dft", "energy_above_hull_meV_per_atom": 0, "magnetic_order": "ferromagnetic", "kind_of_order_is_decided_in_this_method": false}, "notes_on_the_results": {"notes": ["In 10²¹ V/m², Vzz comes out as −5.7 (asymmetry 0.00) at U. That isn't given as a value, since the f shell may be partly filled, and this calculation can't be relied on for which of its orbitals are filled.", "By Löwdin's projections, Sb's p orbital along the axis of Vzz holds 1.35 electrons, and the two across it 1.00 each on average. These counts move charge from anions to cations, so they compare only between sites with like neighbours, and to about 0.03 electron. In our tests such counts followed large changes of a gradient, but not always those of about 10%.", "At S, a coarser mesh of k-points may change the gradient by up to a quarter, or by 0.04 × 10²¹ V/m² where it is small.", "The remaining notes are on the crystal's structure and ground state.", "The ground state's moments on uranium are the spins alone, without the orbital moments that spin–orbit coupling brings. The real moments on uranium, and their order, may be quite different, and in many such metals they vanish.", "The magnetic order is undecided, since the lowest states are too close to rank with confidence."]}, "run_times": {"this_property": ["r²SCAN single point with electric field gradients, 2 runs (6 atoms, spin-polarised): 26 s (1,210 k-points) and 61 s (2,700 k-points) on 16 vCPUs (Intel Xeon).", "r²SCAN single point (6 atoms, 576 k-points, spin-polarised): 48 s on 4 vCPUs (AMD EPYC).", "Together these used 26 vCPU-minutes."]}}